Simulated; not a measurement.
{"formula": "Co7Ga", "space_group": "Fm-3m", "property": "surface energy and work function", "of": {"face": "(1 1 0)", "terminations": ["4 Co, with Co3Ga at 1.26 Å beneath it as cut", "Co3Ga, with 4 Co at 1.25 Å beneath it as cut"]}, "method": {"name": "r²SCAN on a slab", "program": "dft", "known_error": "In our r²SCAN tests on four faces of Fe and Ni, work functions were 0.25 to 1.0 eV too low, and Fe's mean surface energy matched measurement; other magnets' are untested."}, "notes": ["The slab was started in the crystal's magnetic order, and no other was tried at the face.", "The surface stress is rough: in our test on one face of a metal, it went from 0.8 to 1.9 N/m with the mesh and the thickness.", "The moments are sizes, for each element's outermost atoms, however deep those lie. Each is within a sphere whose radius is about 0.4 of its atom's shortest bond, so a change in that bond at the face changes the value by that alone.", "The cut breaks 50.5 Co–Co (2.51 Å) and 16.8 Co–Ga (2.51 Å) bonds per nm², for the two new faces together.", "The slab's two sides differ, so its energy and stress are their means, and any pair of numbers is in the order of the terminations.", "The slab is bare and stoichiometric. A learned potential (PET-OMat) chose its cut and starting positions, from which r²SCAN relaxed it, with its middle held. A reconstruction may have been missed, and no other thickness was tried.", "The remaining notes are on the crystal's structure and ground state.", "r²SCAN puts the magnetic metals Cr, Fe and Co too low in energy beside many of their compounds, so one that has been made can seem unstable, most of all where that element is among its competing phases.", "r²SCAN can give a metal moments that are too large, or that the real one lacks, and can choose the wrong order."], "values": {"mean_surface_energy_J_per_m2": 2.39, "work_function_eV": [4.44, 4.46], "mean_tensile_surface_stress_averaged_over_directions_N_per_m": 1.5, "outer_atoms_move_out_from_slab_middle_A": [{"Co": -0.14}, {"Co": {"least": -0.26, "greatest": -0.14}, "Ga": 0.06}], "moment_within_spheres_of_topmost_atoms_μB": [{"Co": 2.02}, {"Co": 2.0}], "their_moment_within_spheres_in_the_crystal_μB": [{"Co": 1.79}, {"Co": 1.84}]}, "structure": {"cell": {"a": 7.099}, "sites": [["Co", "4a", 0, 0, 0], ["Co", "24d", 0, 0.25, 0.25], ["Ga", "4b", 0.5, 0.5, 0.5]], "relaxed_in": "r²SCAN", "starting_structure": "a guess, made by putting other elements into a known structure and scaling its cell", "slab": {"atoms": 40, "thickness_A": 12.5, "surface_cell": {"a": 5.02, "b": 7.1, "gamma": 90.0}}}, "ground_state": {"method": "r²SCAN", "program": "dft", "energy_above_hull_meV_per_atom": 50, "magnetic_order": "ferromagnetic"}, "notes_on_the_results": {"notes": ["Another cut of this face gives 2.41 J/m²."]}, "run_times": {"this_property": ["The learned potential PET-OMat, first guess at the structure, which DFT may not use (8 atoms): 6 s on 4 vCPUs (Intel Xeon).", "The learned potential PET-OMat, screening and relaxations of candidate slabs, 3 runs (at most 96 atoms): from 32 s (1 face) to 65 s (7 faces) on 16 vCPUs (AMD EPYC), summing to 2.3 min.", "r²SCAN relaxation in a fixed cell, 4 runs (spin-polarised, cell with vacuum): from 51 s (24 atoms, 64 k-points, 4 steps) to 3.2 min (40 atoms, 48 k-points, 5 steps) on 16 vCPUs, summing to 8.4 min.", "r²SCAN single point, 4 runs (spin-polarised, cell with vacuum): from 47 s (24 atoms, 121 k-points) to 3.2 min (40 atoms, 88 k-points) on 16 vCPUs (AMD EPYC), summing to 7.6 min.", "r²SCAN single point, 3 runs (8 atoms, spin-polarised): from 3.4 min (1,936 k-points) to 6.7 min (2,288 k-points) on 4 vCPUs (Intel Xeon), summing to 14 min.", "Together these used 5.8 vCPU-hours.", "These runs were for 4 cuts of its faces together."]}}